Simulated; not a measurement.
{"material": "amorphous C₈₉Si₁₁ at 3.020 g/cm³", "nominal_atomic_percent": {"C": 89.0, "Si": 11.0}, "how_its_cells_were_made": "Learned potentials (NEPs) cooled 6 melts of about 100 atoms (starting temperature 4800 to 5500 K) at 42 to 190 K/ps, at the stated density. Of several coolings of each, the amorphous one of lowest energy was annealed by the learned potential PET-MAD. The amorphous ones were 4 from NEP89. VASP, in r²SCAN+rVV10 without spin, then relaxed each glass's atoms at 0 K. Springs hindered gas molecules from forming while it was hot. The density is an input. So fast a quench leaves far more dangling bonds than a real film has, and the composition may really crystallise or unmix.", "cells": 4, "density": {"method": "It's an input.", "g_per_cm3": 3.02}, "pressure": {"method": "The static pressure at that density, in r²SCAN+rVV10 by our DFT code.", "known_error": "It was within 1.5 GPa of VASP's in 19 films. It depends on the quench, and isn't a prediction of a deposited film's stress.", "gpa": 8.3}, "thermal_conductivity": {"method": "Calculated by the harmonic theory of Allen and Feldman, in r²SCAN+rVV10 without spin, by our plane-wave PAW DFT code. That relaxed each cell's atoms again at its volume, to 0.003 eV/Å, and found its force constants by perturbation theory, at 500 eV and the k-point (¼, ¼, ¼). They were interpolated to 4×4×4 wavevectors. The long-ranged forces of the Born charges are left out in every cell, and the levels there are smeared by 0.05 eV. A mode's diffusivity sums its couplings to the others by the heat flux, and we gave that sum's delta function a Gaussian's standard deviation of 2.6 to 2.8 meV, which is four spacings of the lower half of the modes. The modes have Bose–Einstein statistics, and the structure is frozen at every temperature. Anharmonicity, the long free paths of sound waves, any electrons' heat and a film's interfaces are left out.", "known_error": "It failed its check, and can read far too low. For 17 films of silicon nitride, silicon and carbon at room temperature, it gave a median 0.7 of the measured value, and 0.4 to 1.0 for eight in ten. It told them apart no better than one constant does. Hydrogenated silicon came out at a third of the measured value, and a bulk diamond-like carbon at under a tenth. Three carbon films read 0.8 to 1.5 at room temperature, and 0.4 to 0.9 at 100 K.", "numerical_tests": "In tests on ten networks' cells, more k-points moved the value at 300 K by 1% or less, and the Born charges' forces by up to 3%. Twice the atoms raised silicon's by 11%. VASP's force constants, with our own sum, agreed within about 1% in one cell.", "cautions": ["Some of these results are doubtful; see the notes after them."], "at_300_k_w_per_m_k": 1.66, "its_standard_error_over_the_cells": 0.02, "by_cell_at_300_k_w_per_m_k": {"1": 1.63, "2": 1.72, "3": 1.64, "4": 1.66}, "thermal_diffusivity_at_300_k_mm2_per_s": 0.791, "by_temperature_w_per_m_k": {"100 K": 0.422, "150 K": 0.776, "200 K": 1.12, "250 K": 1.41, "300 K": 1.66, "400 K": 2.03, "500 K": 2.27, "600 K": 2.42}, "notes_on_the_results": {"cautions": ["In cells 2, 3 and 4, halving or doubling the Gaussian changes the value at 300 K by 10 to 13%.", "In every cell, halving or doubling the Gaussian changes the value at 100 K by 21 to 37%.", "Cell 4: Its response to a field was very uneven, or off by over 10% by the program's estimate, so it was run again without the field."]}}, "minimum_thermal_conductivity": {"method": "Cahill and Pohl's formula, for comparison, with the speeds of sound from Voigt's averages of VASP's r²SCAN+rVV10 elastic constants. For those a learned potential proposed how the ions follow a strain.", "known_error": "For 17 films, the value at 300 K was a median 0.75 of the measured one, and 0.55 to 1.5 for eight in ten. It told them apart no better than one constant does.", "longitudinal_and_transverse_speeds_km_per_s": [13.5, 8.15], "at_300_k_w_per_m_k": 1.9, "at_high_temperature_w_per_m_k": 4.3}, "thermodynamics": {"method": "Our harmonic sums over the same r²SCAN+rVV10 modes of our DFT code, at constant volume.", "known_error": "They weren't checked against measurements. They leave out anharmonicity, expansion, the glass transition and the configurational entropy.", "heat_capacity_j_per_g_k": {"100 K": 0.0991, "150 K": 0.233, "200 K": 0.387, "250 K": 0.546, "300 K": 0.697, "400 K": 0.957, "500 K": 1.15, "600 K": 1.3}, "vibrational_entropy_at_300_k_j_per_k_and_mole_of_atoms": 5.61, "zero_point_energy_mev_per_atom": 153.0}, "vibrations": {"method": "Our sums over the same harmonic r²SCAN+rVV10 modes and Allen–Feldman diffusivities of our DFT code, with the cells pooled. A participation ratio is 1 where all atoms share a mode's energy equally.", "known_error": "They weren't checked against measurements. In four cells of various glasses, VASP's wavenumbers agreed within about 5 cm⁻¹ (root mean square). So small a cell describes the lowest band poorly, and overstates a localised mode's participation ratio.", "columns": ["per cent of the modes", "their mean diffusivity in mm²/s", "per cent of the conductivity at 300 K", "their mean participation ratio at Γ"], "by_wavenumber_per_cm": {"0 to 100": [0.3, 3.033, 3.0, 0.03], "100 to 200": [1.8, 2.37, 13.7, 0.13], "200 to 300": [5.1, 1.124, 16.7, 0.28], "300 to 400": [7.6, 0.855, 16.9, 0.31], "400 to 500": [8.1, 0.784, 14.4, 0.41], "500 to 600": [8.7, 0.705, 11.6, 0.48], "600 to 700": [9.0, 0.64, 9.0, 0.5], "700 to 800": [9.1, 0.577, 6.5, 0.48], "800 to 900": [8.1, 0.496, 3.9, 0.4], "900 to 1000": [8.1, 0.393, 2.4, 0.37], "1000 to 1100": [8.1, 0.271, 1.2, 0.32], "1100 to 1200": [8.2, 0.172, 0.6, 0.26], "1200 to 1300": [6.1, 0.084, 0.2, 0.17], "1300 to 1400": [4.5, 0.05, 0.0, 0.12], "1400 to 1500": [3.2, 0.03, 0.0, 0.07], "1500 to 1600": [2.4, 0.018, 0.0, 0.06], "1600 to 1700": [0.9, 0.004, 0.0, 0.03], "1700 to 1800": [0.5, 0.002, 0.0, 0.03]}}, "notes_on_the_results": {"remarks": ["2 of the 6 melts ended with crystallites or stacked layers, and are left out."]}, "run_times": ["r²SCAN+rVV10 relaxation, perturbation theory and Allen–Feldman sums in our DFT code, 4 runs (100 atoms): 284 to 328 s each on 16 vCPUs (AMD EPYC).", "r²SCAN+rVV10 relaxation, perturbation theory with a field and Allen–Feldman sums in our DFT code (100 atoms): 473 s on 16 vCPUs (AMD EPYC)."]}